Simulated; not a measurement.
{"series": "Substitutional Ti at the perfect 60° dislocation (glide set) in diamond-cubic elements", "what_changes": "the host", "about": "These values are gathered from the members' own records, and the series may have further members that aren't given here. A pair of members is compared in the methods that have both. The methods disagree on it if two put it in opposite orders, each by more than any stated margin, and it's otherwise too close to tell if one is within that margin. Signs are counted likewise. A percentage is null where the mean size is within the margin. Agreement between methods doesn't show that they're right.", "quantities": [{"quantity": "the binding energy at the best place found, with the Fermi level at mid-gap unless a note says otherwise, in eV (positive for attraction)", "methods_and_checks": ["Plane-wave PAW DFT, on periodic arrays of dislocations 1 to 4 nm apart. r²SCAN relaxed the structures, and the other methods are single points. This kind of calculation missed its small check against measurements. In Si, r²SCAN binds neutral O 44% and neutral B 90% more strongly than measured, and neutral Au 53% more weakly, though measurements average over sites. A weaker check of sites, mostly against images of nitride alloys, passed with 9 of 10: in eight cases in GaN, AlN and diamond (four from one experiment) r²SCAN puts the solute on the observed side of the core, as its size alone would, and in GaN it picks the dislocation that gathers more Al, but not the one that gathers more Mg. Binding energies in other hosts, and the charge levels, are unchecked."], "members": [{"member": "diamond", "note": "Its charge is −1 at the core and 0 in the perfect crystal.", "r²SCAN": 6.83, "HSE06": 6.69, "dielectric-dependent r²SCAN hybrid": 6.96}, {"member": "Si", "note": "In r²SCAN the clean cell would itself take up charge at that Fermi level, so the neutral line isn't the true reference there.", "r²SCAN": 1.53, "HSE06": 1.51, "dielectric-dependent r²SCAN hybrid": 1.5}], "agreement": {"margin": 0.03, "all methods": {"on_each_member's_sign": {"agree": 2, "disagree": 0}, "on_each_pair's_order": {"agree": 1, "disagree": 0}}, "HSE06 against r²SCAN": {"on_each_member's_sign": {"agree": 2, "disagree": 0}, "on_each_pair's_order": {"agree": 1, "disagree": 0}, "mean_difference": -0.08, "mean_absolute_difference_as_percent_of_the_mean_size": 1.9, "mean_absolute_difference_in_changes_between_members_as_percent_of_their_mean_size": 2.3}, "dielectric-dependent r²SCAN hybrid against r²SCAN": {"on_each_member's_sign": {"agree": 2, "disagree": 0}, "on_each_pair's_order": {"agree": 1, "disagree": 0}, "mean_difference": 0.05, "mean_absolute_difference_as_percent_of_the_mean_size": 1.9, "mean_absolute_difference_in_changes_between_members_as_percent_of_their_mean_size": 3.0}}}]}